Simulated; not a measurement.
{"pair": "Br–Sn", "atomic_numbers": [35, 50], "series": ["Short-range repulsion between Br and another atom", "Short-range repulsion between Sn and another atom"], "about": "The energy of two neutral atoms as they're pushed together, over that of the separate atoms in the same method. It sets how an ion scatters and slows in plasma etching, sputtering and implantation. Each value is that of the lowest electronic state found with the nuclei at rest. A real collision can be too fast to stay in that state, and can eject electrons, and in a solid the neighbours change the last few eV.", "method": "All-electron calculations in PySCF, spin-unrestricted, with scalar relativity (spin-free X2C), Gaussian nuclei, density fitting and no spin–orbit coupling. The basis is Dyall's uncontracted all-electron triple-zeta one, to which we added even-tempered diffuse functions, and d and f functions in its gaps. It has no counterpoise correction. Of the functionals, r²SCAN is the main one, and only ωB97M-V has a term for dispersion.", "search": "At each distance r²SCAN searched the spins and the numbers of filled σ, π, δ and φ orbitals, in the like double-zeta basis, with real orbitals and the symmetry C2v. It moved one electron at a time, tried the neighbouring distances' configurations and orbitals, and tried opposite spins on the two atoms. The other methods ranked up to twelve of its configurations within 2 eV of its lowest, in that basis. Its own lowest few and each of theirs were then run in the triple-zeta basis, where each method gives its lowest. They all start from r²SCAN's orbitals, so they can miss a state that it puts higher or lacks, as where Hartree–Fock would part the two spins further, or slide into another of the same symmetry. No solution's stability was tested, so one may be a saddle point, and too high. For each free atom, up to eight within 2 eV were run in every method. A d-block atom was also run from every high-spin filling of its s and d orbitals, and of their hybrids. Under about 100 eV, Hartree–Fock then made a like search of its own for the pair, and gives the lower of its two results. MP2 and CCSD(T) weren't run on that search's states.", "correlated_methods": "CCSD(T) is unrestricted MP2 in the triple-zeta basis, plus the difference between CCSD(T) and MP2 in the double-zeta one, without its highest empty orbitals. For the pair it's the lowest over the configurations that are lowest in r²SCAN, ωB97M-V or MP2. A run with an amplitude over 0.6 has broken down, and isn't counted, for the pair or for an atom. CCSD(T) also needs the same Hartree–Fock determinant in both bases. So under 100 eV it isn't given where a jump in the difference between their MP2 correlation energies suggests otherwise, as at about 0.2% of points. MP2 and CCSD(T) correlate the outer 21 of the 85 electrons, and are given only at distances where a gap still lies between those and the rest. In MP2 tests of four heavy pairs that freeze shallow shells, that raised the repulsion by up to 4% at 20 to 110 eV, and by up to 16% at a few eV.", "formulas": "ZBL, Kr–C and Molière aren't calculations of this pair. They're the general screened Coulomb formulas that simulators of sputtering and implantation use, with the last two on Firsov's screening length, as in SDTrimSP's manual (Mutzke et al., report IPP 2019-02).", "numerical_checks": "A sample of 89 pairs was searched again, about twice as widely. Atoms with open d shells are the hardest to search, and there is one such atom in 39 of those pairs, and two in 14. Of the sample's 1845 distances, the second search was over 0.05 eV lower at 5 (at worst by 0.08 eV, for Mg–La at 2.2 Å, or 4% of its energy of 2.11 eV), and the first at 4 (at worst by 0.12 eV, for Br–Zr at 2 Å, or 7.1% of its energy of -1.67 eV). At 24 test geometries of 12 pairs, a much finer grid, exact integrals on the same density, and dropping fewer nearly dependent functions each moved r²SCAN's repulsion by at most 0.004 eV, and at most 0.7%.", "lab_check": "This sort of pair hasn't been checked against measurements, which we have only for pairs of noble gases. Pairs of noble gases missed our check against 26 curves of 14 pairs, which were fitted to the scattering of fast beams between 1954 and 1974, and mostly come from one review (Leonas, Sov. Phys. Usp. 15, 266 (1973)). At the middles of those curves, from 0.4 to 78 eV, r²SCAN's closest approach is off by a mean 5.4% (the mark was 5%, the signed mean is +3.7% and the worst 13%), CCSD(T)'s by 5.4% and the ZBL formula's by 9.7%. In its changes between pairs, of a mean 0.61 Å, r²SCAN is off by 21% (the mark was a third), with the right sign in 219 of the 222 over 0.1 Å.", "free_atoms_in_r²SCAN": {"Br": {"spin": 1, "highest_filled_level_eV": -7.75}, "Sn": {"spin": 2, "highest_filled_level_eV": -4.41}}, "energies_eV": [{"distance_Å": 0.3, "r²SCAN": 10416.3, "LDA": 10389.6, "PBE0": 10409.7, "ωB97M-V": 10416.0, "Hartree–Fock": 10428.4, "ZBL": 10719.6, "Kr–C": 10212.8, "Molière": 10833.4}, {"distance_Å": 0.35, "r²SCAN": 7075.8, "LDA": 7053.2, "PBE0": 7070.8, "ωB97M-V": 7076.1, "Hartree–Fock": 7089.1, "ZBL": 7182.2, "Kr–C": 6835.6, "Molière": 7584.5}, {"distance_Å": 0.4, "r²SCAN": 4997.5, "LDA": 4978.8, "PBE0": 4994.3, "ωB97M-V": 4998.4, "Hartree–Fock": 5012.5, "MP2": 5009.2, "CCSD(T)": 5009.3, "ZBL": 4980.6, "Kr–C": 4724.0, "Molière": 5476.0}, {"distance_Å": 0.45, "r²SCAN": 3517.2, "LDA": 3503.5, "PBE0": 3515.0, "ωB97M-V": 3518.5, "Hartree–Fock": 3527.3, "MP2": 3524.0, "CCSD(T)": 3524.0, "ZBL": 3550.2, "Kr–C": 3350.1, "Molière": 4041.4}, {"distance_Å": 0.5, "r²SCAN": 2545.0, "LDA": 2533.0, "PBE0": 2543.1, "ωB97M-V": 2545.9, "Hartree–Fock": 2553.4, "MP2": 2549.0, "CCSD(T)": 2549.5, "ZBL": 2588.0, "Kr–C": 2427.3, "Molière": 3031.1}, {"distance_Å": 0.6, "r²SCAN": 1443.3, "LDA": 1434.0, "PBE0": 1442.0, "ωB97M-V": 1444.0, "Hartree–Fock": 1451.1, "MP2": 1446.8, "CCSD(T)": 1447.3, "ZBL": 1449.0, "Kr–C": 1341.5, "Molière": 1764.3}, {"distance_Å": 0.7, "r²SCAN": 870.8, "LDA": 863.6, "PBE0": 870.1, "ωB97M-V": 871.9, "Hartree–Fock": 878.2, "MP2": 874.4, "CCSD(T)": 875.0, "ZBL": 855.1, "Kr–C": 781.6, "Molière": 1059.8}, {"distance_Å": 0.8, "r²SCAN": 531.9, "LDA": 526.0, "PBE0": 531.3, "ωB97M-V": 532.7, "Hartree–Fock": 538.0, "MP2": 534.4, "CCSD(T)": 535.0, "ZBL": 524.6, "Kr–C": 473.4, "Molière": 650.6}, {"distance_Å": 0.9, "r²SCAN": 325.6, "LDA": 321.1, "PBE0": 325.3, "ωB97M-V": 326.3, "Hartree–Fock": 330.2, "MP2": 326.9, "CCSD(T)": 327.6, "ZBL": 331.9, "Kr–C": 295.1, "Molière": 405.9}, {"distance_Å": 1.0, "r²SCAN": 204.1, "LDA": 200.5, "PBE0": 203.9, "ωB97M-V": 204.7, "Hartree–Fock": 207.8, "MP2": 204.7, "CCSD(T)": 205.3, "ZBL": 215.4, "Kr–C": 187.9, "Molière": 256.4}, {"distance_Å": 1.1, "r²SCAN": 131.6, "LDA": 128.6, "PBE0": 131.5, "ωB97M-V": 132.1, "Hartree–Fock": 134.8, "MP2": 131.9, "CCSD(T)": 132.5, "ZBL": 142.8, "Kr–C": 121.6, "Molière": 163.6}, {"distance_Å": 1.2, "r²SCAN": 86.67, "LDA": 84.09, "PBE0": 86.61, "ωB97M-V": 87.07, "Hartree–Fock": 89.66, "MP2": 86.78, "CCSD(T)": 87.38, "ZBL": 96.6, "Kr–C": 79.67, "Molière": 105.3}, {"distance_Å": 1.3, "r²SCAN": 57.55, "LDA": 55.28, "PBE0": 57.51, "ωB97M-V": 57.88, "Hartree–Fock": 60.35, "MP2": 57.62, "CCSD(T)": 58.18, "ZBL": 66.5, "Kr–C": 52.71, "Molière": 68.24}, {"distance_Å": 1.4, "r²SCAN": 37.98, "LDA": 35.98, "PBE0": 37.96, "ωB97M-V": 38.24, "Hartree–Fock": 40.58, "MP2": 38.04, "CCSD(T)": 38.56, "ZBL": 46.53, "Kr–C": 35.14, "Molière": 44.48}, {"distance_Å": 1.5, "r²SCAN": 24.53, "LDA": 22.78, "PBE0": 24.53, "ωB97M-V": 24.75, "Hartree–Fock": 26.92, "MP2": 24.6, "CCSD(T)": 25.06, "ZBL": 33.04, "Kr–C": 23.58, "Molière": 29.15}, {"distance_Å": 1.6, "r²SCAN": 15.22, "LDA": 13.69, "PBE0": 15.23, "ωB97M-V": 15.4, "Hartree–Fock": 17.39, "MP2": 15.29, "CCSD(T)": 15.69, "ZBL": 23.78, "Kr–C": 15.9, "Molière": 19.18}, {"distance_Å": 1.8, "r²SCAN": 4.342, "LDA": 3.174, "PBE0": 4.389, "ωB97M-V": 4.498, "Hartree–Fock": 6.163, "MP2": 4.445, "CCSD(T)": 4.734, "ZBL": 12.77, "Kr–C": 7.324, "Molière": 8.404}, {"distance_Å": 2.0, "r²SCAN": -0.683, "LDA": -1.61, "PBE0": -0.613, "ωB97M-V": -0.532, "Hartree–Fock": 0.906, "MP2": -0.544, "CCSD(T)": -0.341, "ZBL": 7.129, "Kr–C": 3.419, "Molière": 3.727}, {"distance_Å": 2.2, "r²SCAN": -2.825, "LDA": -3.599, "PBE0": -2.74, "ωB97M-V": -2.665, "Hartree–Fock": -1.371, "MP2": -2.651, "CCSD(T)": -2.507, "ZBL": 4.104, "Kr–C": 1.613, "Molière": 1.67}], "closest_approach": {"about": "The turning point of a head-on collision with that energy in the centre-of-mass frame, by interpolating each method's energies.", "values": [{"energy_eV": 1, "distance_Å": {"r²SCAN": 1.913, "LDA": 1.871, "PBE0": 1.916, "ωB97M-V": 1.919, "Hartree–Fock": 1.995, "MP2": 1.918, "CCSD(T)": 1.929, "ZBL": 2.75, "Kr–C": 2.329, "Molière": 2.329}, "formulas'_errors_in_%_of_r²SCAN's_distance": {"ZBL": 43.7, "Kr–C": 21.7, "Molière": 21.7}, "of_the_methods_but_Hartree–Fock": {"spread_in_%_of_r²SCAN's_distance": 3.0, "against_ZBL": "all stop the atoms closer together"}}, {"energy_eV": 3, "distance_Å": {"r²SCAN": 1.84, "LDA": 1.805, "PBE0": 1.842, "ωB97M-V": 1.845, "Hartree–Fock": 1.901, "MP2": 1.843, "CCSD(T)": 1.852, "ZBL": 2.318, "Kr–C": 2.035, "Molière": 2.054}, "formulas'_errors_in_%_of_r²SCAN's_distance": {"ZBL": 26.0, "Kr–C": 10.6, "Molière": 11.6}, "of_the_methods_but_Hartree–Fock": {"spread_in_%_of_r²SCAN's_distance": 2.6, "against_ZBL": "all stop the atoms closer together"}}, {"energy_eV": 10, "distance_Å": {"r²SCAN": 1.677, "LDA": 1.654, "PBE0": 1.678, "ωB97M-V": 1.68, "Hartree–Fock": 1.714, "MP2": 1.679, "CCSD(T)": 1.685, "ZBL": 1.882, "Kr–C": 1.719, "Molière": 1.758}, "formulas'_errors_in_%_of_r²SCAN's_distance": {"ZBL": 12.2, "Kr–C": 2.5, "Molière": 4.8}, "of_the_methods_but_Hartree–Fock": {"spread_in_%_of_r²SCAN's_distance": 1.8, "against_ZBL": "all stop the atoms closer together"}}, {"energy_eV": 30, "distance_Å": {"r²SCAN": 1.455, "LDA": 1.441, "PBE0": 1.455, "ωB97M-V": 1.457, "Hartree–Fock": 1.474, "MP2": 1.455, "CCSD(T)": 1.459, "ZBL": 1.529, "Kr–C": 1.439, "Molière": 1.493}, "formulas'_errors_in_%_of_r²SCAN's_distance": {"ZBL": 5.1, "Kr–C": -1.1, "Molière": 2.6}, "of_the_methods_but_Hartree–Fock": {"spread_in_%_of_r²SCAN's_distance": 1.3, "against_ZBL": "all stop the atoms closer together"}}, {"energy_eV": 100, "distance_Å": {"r²SCAN": 1.165, "LDA": 1.159, "PBE0": 1.165, "ωB97M-V": 1.166, "Hartree–Fock": 1.173, "MP2": 1.166, "CCSD(T)": 1.167, "ZBL": 1.191, "Kr–C": 1.146, "Molière": 1.212}, "formulas'_errors_in_%_of_r²SCAN's_distance": {"ZBL": 2.2, "Kr–C": -1.7, "Molière": 4.0}, "of_the_methods_but_Hartree–Fock": {"spread_in_%_of_r²SCAN's_distance": 0.7, "against_ZBL": "all stop the atoms closer together"}}, {"energy_eV": 300, "distance_Å": {"r²SCAN": 0.917, "LDA": 0.914, "PBE0": 0.917, "ωB97M-V": 0.918, "Hartree–Fock": 0.92, "MP2": 0.918, "CCSD(T)": 0.918, "ZBL": 0.923, "Kr–C": 0.896, "Molière": 0.966}, "formulas'_errors_in_%_of_r²SCAN's_distance": {"ZBL": 0.6, "Kr–C": -2.3, "Molière": 5.3}, "of_the_methods_but_Hartree–Fock": {"spread_in_%_of_r²SCAN's_distance": 0.5, "against_ZBL": "all stop the atoms closer together"}}, {"energy_eV": 1000, "distance_Å": {"r²SCAN": 0.672, "LDA": 0.671, "PBE0": 0.672, "ωB97M-V": 0.672, "Hartree–Fock": 0.674, "MP2": 0.673, "CCSD(T)": 0.673, "ZBL": 0.669, "Kr–C": 0.653, "Molière": 0.712}, "formulas'_errors_in_%_of_r²SCAN's_distance": {"ZBL": -0.4, "Kr–C": -2.8, "Molière": 5.9}, "of_the_methods_but_Hartree–Fock": {"spread_in_%_of_r²SCAN's_distance": 0.4, "against_ZBL": "all stop the atoms farther apart"}}, {"energy_eV": 3000, "distance_Å": {"r²SCAN": 0.474, "LDA": 0.4734, "PBE0": 0.4739, "ωB97M-V": 0.4741, "Hartree–Fock": 0.4745, "MP2": 0.4743, "CCSD(T)": 0.4743, "ZBL": 0.4762, "Kr–C": 0.4668, "Molière": 0.502}, "formulas'_errors_in_%_of_r²SCAN's_distance": {"ZBL": 0.5, "Kr–C": -1.5, "Molière": 5.9}, "of_the_methods_but_Hartree–Fock": {"spread_in_%_of_r²SCAN's_distance": 0.2, "against_ZBL": "all stop the atoms closer together"}}]}, "momentum_transfer_cross_section": {"about": "The classical scattering integral of 1 − cos θ over the impact area, at that energy in the centre-of-mass frame, by our own quadrature. A calculated curve counts only where it's positive, so the pair's attraction is left out. The nuclear stopping is the energy that the moving atom loses to one at rest, integrated over the impact area, and so is that area times half its loss in a head-on collision. It's for the elements' mean masses, and leaves out electronic stopping.", "values": [{"energy_eV": 100, "area_Å²": {"r²SCAN": 4.97, "LDA": 4.91, "PBE0": 4.97, "ωB97M-V": 4.98, "Hartree–Fock": 5.05, "MP2": 4.97, "CCSD(T)": 4.99, "ZBL": 5.17, "Kr–C": 4.74, "Molière": 5.23}, "formulas'_errors_in_%_of_r²SCAN's_area": {"ZBL": 4.0, "Kr–C": -4.6, "Molière": 5.2}, "nuclear_stopping": {"Br on Sn": {"energy_in_the_laboratory_eV": 167, "eV_Å²": {"r²SCAN": 400.0, "ZBL": 416.0}}, "Sn on Br": {"energy_in_the_laboratory_eV": 249, "eV_Å²": {"r²SCAN": 594.0, "ZBL": 618.0}}}}, {"energy_eV": 300, "area_Å²": {"r²SCAN": 3.12, "LDA": 3.1, "PBE0": 3.12, "ωB97M-V": 3.13, "Hartree–Fock": 3.15, "MP2": 3.13, "CCSD(T)": 3.13, "ZBL": 3.18, "Kr–C": 2.99, "Molière": 3.42}, "formulas'_errors_in_%_of_r²SCAN's_area": {"ZBL": 1.7, "Kr–C": -4.3, "Molière": 9.5}, "nuclear_stopping": {"Br on Sn": {"energy_in_the_laboratory_eV": 502, "eV_Å²": {"r²SCAN": 754.0, "ZBL": 767.0}}, "Sn on Br": {"energy_in_the_laboratory_eV": 746, "eV_Å²": {"r²SCAN": 1120.0, "ZBL": 1140.0}}}}, {"energy_eV": 1000, "area_Å²": {"r²SCAN": 1.75, "LDA": 1.74, "PBE0": 1.75, "ωB97M-V": 1.75, "Hartree–Fock": 1.76, "MP2": 1.76, "CCSD(T)": 1.76, "ZBL": 1.73, "Kr–C": 1.65, "Molière": 1.95}, "formulas'_errors_in_%_of_r²SCAN's_area": {"ZBL": -1.1, "Kr–C": -5.9, "Molière": 11.3}, "nuclear_stopping": {"Br on Sn": {"energy_in_the_laboratory_eV": 1673, "eV_Å²": {"r²SCAN": 1410.0, "ZBL": 1390.0}}, "Sn on Br": {"energy_in_the_laboratory_eV": 2486, "eV_Å²": {"r²SCAN": 2090.0, "ZBL": 2070.0}}}}, {"energy_eV": 3000, "area_Å²": {"r²SCAN": 0.912, "LDA": 0.909, "PBE0": 0.912, "ωB97M-V": 0.912, "Hartree–Fock": 0.914, "MP2": 0.913, "CCSD(T)": 0.914, "ZBL": 0.914, "Kr–C": 0.876, "Molière": 1.03}, "formulas'_errors_in_%_of_r²SCAN's_area": {"ZBL": 0.2, "Kr–C": -4.0, "Molière": 13.1}, "nuclear_stopping": {"Br on Sn": {"energy_in_the_laboratory_eV": 5019, "eV_Å²": {"r²SCAN": 2200.0, "ZBL": 2210.0}}, "Sn on Br": {"energy_in_the_laboratory_eV": 7457, "eV_Å²": {"r²SCAN": 3270.0, "ZBL": 3280.0}}}}]}, "electronic_states": {"about": "In r²SCAN. The screening is the energy as a share of the bare nuclei's repulsion. The spin is the excess of electrons with one spin over those with the other, or 2S. Where S² is well over S(S + 1), the determinant mixes several spin states, and its spin needn't be the true ground state's. Other methods' spins are given where their lowest configuration's differs. A dipole is positive if the second atom's end is. The next configuration's energy is over the lowest's, and is given only where one that was run lies within 1 eV. It has to differ in its numbers of σ, π, δ or φ electrons, or of doubly filled orbitals.", "values": [{"distance_Å": 0.3, "screening": 0.124, "electrons": "31 σ, 38 π, 12 δ, 4 φ", "spin": 3, "S²": 3.75, "highest_filled_level_eV": -3.52, "dipole_D": -3.08, "next_configuration_eV": 0.25, "starts_tried": 19}, {"distance_Å": 0.35, "screening": 0.0983, "electrons": "32 σ, 37 π, 12 δ, 4 φ", "S²": 0.76, "highest_filled_level_eV": -2.28, "dipole_D": -3.54, "next_configuration_eV": 0.4, "starts_tried": 14}, {"distance_Å": 0.4, "screening": 0.0793, "electrons": "33 σ, 36 π, 12 δ, 4 φ", "S²": 0.75, "highest_filled_level_eV": -2.13, "dipole_D": 4.18, "starts_tried": 32}, {"distance_Å": 0.45, "screening": 0.0628, "electrons": "34 σ, 36 π, 13 δ, 2 φ", "S²": 1.75, "highest_filled_level_eV": -2.94, "dipole_D": -3.43, "next_configuration_eV": 0.77, "starts_tried": 24}, {"distance_Å": 0.5, "screening": 0.0505, "electrons": "34 σ, 36 π, 14 δ, 1 φ", "spin": 3, "S²": 3.84, "highest_filled_level_eV": -2.48, "dipole_D": -4.12, "next_configuration_eV": 0.14, "starts_tried": 22}, {"distance_Å": 0.6, "screening": 0.0344, "electrons": "36 σ, 36 π, 13 δ", "S²": 0.75, "highest_filled_level_eV": -3.08, "dipole_D": -2.51, "next_configuration_eV": 0.03, "starts_tried": 24}, {"distance_Å": 0.7, "screening": 0.0242, "electrons": "35 σ, 38 π, 12 δ", "spin": 3, "S²": 3.76, "highest_filled_level_eV": -2.68, "dipole_D": -3.13, "next_configuration_eV": 0.19, "starts_tried": 21}, {"distance_Å": 0.8, "screening": 0.0169, "electrons": "36 σ, 37 π, 12 δ", "S²": 0.77, "highest_filled_level_eV": -2.5, "dipole_D": -2.98, "next_configuration_eV": 0.4, "starts_tried": 15}, {"distance_Å": 0.9, "screening": 0.0116, "electrons": "36 σ, 37 π, 12 δ", "S²": 0.76, "highest_filled_level_eV": -2.44, "dipole_D": -2.5, "starts_tried": 14}, {"screening": 0.0081, "electrons": "36 σ, 37 π, 12 δ", "S²": 0.76, "highest_filled_level_eV": -2.51, "dipole_D": -2.39, "starts_tried": 13}, {"distance_Å": 1.1, "screening": 0.00575, "electrons": "36 σ, 37 π, 12 δ", "S²": 0.76, "highest_filled_level_eV": -2.61, "dipole_D": -2.47, "starts_tried": 12}, {"distance_Å": 1.2, "screening": 0.00413, "electrons": "36 σ, 37 π, 12 δ", "S²": 0.76, "highest_filled_level_eV": -2.7, "dipole_D": -2.59, "starts_tried": 10}, {"distance_Å": 1.3, "screening": 0.00297, "electrons": "36 σ, 37 π, 12 δ", "S²": 0.76, "highest_filled_level_eV": -2.78, "dipole_D": -2.69, "starts_tried": 9}, {"distance_Å": 1.4, "screening": 0.00211, "electrons": "36 σ, 37 π, 12 δ", "S²": 0.76, "highest_filled_level_eV": -2.86, "dipole_D": -2.71, "starts_tried": 9}, {"distance_Å": 1.5, "screening": 0.00146, "electrons": "36 σ, 37 π, 12 δ", "S²": 0.76, "highest_filled_level_eV": -2.94, "dipole_D": -2.62, "starts_tried": 9}, {"distance_Å": 1.6, "screening": 0.000966, "electrons": "36 σ, 37 π, 12 δ", "S²": 0.76, "highest_filled_level_eV": -3.03, "dipole_D": -2.43, "starts_tried": 9}, {"distance_Å": 1.8, "screening": 0.00031, "electrons": "36 σ, 37 π, 12 δ", "S²": 0.76, "highest_filled_level_eV": -3.27, "dipole_D": -1.73, "starts_tried": 7}, {"distance_Å": 2.0, "screening": -5.42e-05, "electrons": "36 σ, 37 π, 12 δ", "S²": 0.76, "highest_filled_level_eV": -3.55, "dipole_D": -0.76, "starts_tried": 7}, {"distance_Å": 2.2, "screening": -0.000247, "electrons": "36 σ, 37 π, 12 δ", "S²": 0.76, "highest_filled_level_eV": -3.86, "dipole_D": 0.38, "starts_tried": 6}]}, "convergence_with_the_basis": [{"distance_Å": 0.5, "r²SCAN_eV": {"double_zeta": 2566.8, "triple_zeta": 2545.0, "quadruple_zeta": 2540.0}, "triple_over_quadruple_in_%": 0.2}, {"distance_Å": 0.9, "r²SCAN_eV": {"double_zeta": 328.4, "triple_zeta": 325.6, "quadruple_zeta": 324.7}, "triple_over_quadruple_in_%": 0.3}, {"distance_Å": 1.5, "r²SCAN_eV": {"double_zeta": 24.79, "triple_zeta": 24.53, "quadruple_zeta": 24.43}, "triple_over_quadruple_in_%": 0.4}, {"distance_Å": 1.8, "r²SCAN_eV": {"double_zeta": 4.429, "triple_zeta": 4.342, "quadruple_zeta": 4.301}, "triple_over_quadruple_in_%": 0.9}], "against_VASP": {"about": "How close VASP's PAW files can come. These are other runs than those above: r²SCAN without spin and with Fermi smearing of 0.3 eV, for the pair and its atoms, so that both codes treat spin and occupations alike. The values are free energies. VASP had its PBE-made files, a cubic box of 11 Å and the stated cutoff. Its error is against PySCF with all electrons, and includes those of its frozen cores, its overlapping spheres, its cutoff and its box, and that of PySCF's basis. The box's reached 3.5% in tests with Cs, at 3 eV. VASP's error is given as a percentage only where the all-electron repulsion is over 3 eV. A null is a run that didn't converge or finish, as VASP's may not where its spheres overlap far.", "values": [{"distance_Å": 1.0, "all_electrons_eV": 204.2, "VASP_eV": {"Br and Sn at 400 eV": 165.4, "Br and Sn_d at 400 eV": 186.5, "Br_GW and Sn_sv_GW at 900 eV": 167.0}, "error_in_%": {"Br and Sn at 400 eV": -19.0, "Br and Sn_d at 400 eV": -8.7, "Br_GW and Sn_sv_GW at 900 eV": -18.2}}, {"distance_Å": 1.1, "all_electrons_eV": 131.7, "VASP_eV": {"Br and Sn at 400 eV": 126.0, "Br and Sn_d at 400 eV": 131.4, "Br_GW and Sn_sv_GW at 900 eV": 113.9}, "error_in_%": {"Br and Sn at 400 eV": -4.3, "Br and Sn_d at 400 eV": -0.3, "Br_GW and Sn_sv_GW at 900 eV": -13.5}}, {"distance_Å": 1.2, "all_electrons_eV": 86.74, "VASP_eV": {"Br and Sn at 400 eV": 93.65, "Br and Sn_d at 400 eV": 91.58, "Br_GW and Sn_sv_GW at 900 eV": 79.29}, "error_in_%": {"Br and Sn at 400 eV": 8.0, "Br and Sn_d at 400 eV": 5.6, "Br_GW and Sn_sv_GW at 900 eV": -8.6}}, {"distance_Å": 1.3, "all_electrons_eV": 57.62, "VASP_eV": {"Br and Sn at 400 eV": 67.12, "Br and Sn_d at 400 eV": 62.13, "Br_GW and Sn_sv_GW at 900 eV": 55.13}, "error_in_%": {"Br and Sn at 400 eV": 16.5, "Br and Sn_d at 400 eV": 7.8, "Br_GW and Sn_sv_GW at 900 eV": -4.3}}, {"distance_Å": 1.4, "all_electrons_eV": 38.05, "VASP_eV": {"Br and Sn at 400 eV": 45.98, "Br and Sn_d at 400 eV": 40.65, "Br_GW and Sn_sv_GW at 900 eV": 37.53}, "error_in_%": {"Br and Sn at 400 eV": 20.8, "Br and Sn_d at 400 eV": 6.8, "Br_GW and Sn_sv_GW at 900 eV": -1.4}}, {"distance_Å": 1.5, "all_electrons_eV": 24.6, "VASP_eV": {"Br and Sn at 400 eV": 29.91, "Br and Sn_d at 400 eV": 25.67, "Br_GW and Sn_sv_GW at 900 eV": 24.63}, "error_in_%": {"Br and Sn at 400 eV": 21.6, "Br and Sn_d at 400 eV": 4.3, "Br_GW and Sn_sv_GW at 900 eV": 0.1}}, {"distance_Å": 1.6, "all_electrons_eV": 15.29, "VASP_eV": {"Br and Sn at 400 eV": 18.32, "Br and Sn_d at 400 eV": 15.58, "Br_GW and Sn_sv_GW at 900 eV": 15.36}, "error_in_%": {"Br and Sn at 400 eV": 19.8, "Br and Sn_d at 400 eV": 1.9, "Br_GW and Sn_sv_GW at 900 eV": 0.4}}, {"distance_Å": 1.8, "all_electrons_eV": 4.423, "VASP_eV": {"Br and Sn at 400 eV": 5.082, "Br and Sn_d at 400 eV": 4.373, "Br_GW and Sn_sv_GW at 900 eV": 4.394}, "error_in_%": {"Br and Sn at 400 eV": 14.9, "Br and Sn_d at 400 eV": -1.1, "Br_GW and Sn_sv_GW at 900 eV": -0.7}}, {"distance_Å": 2.0, "all_electrons_eV": -0.59, "VASP_eV": {"Br and Sn at 400 eV": -0.504, "Br and Sn_d at 400 eV": -0.62, "Br_GW and Sn_sv_GW at 900 eV": -0.624}}, {"distance_Å": 2.2, "all_electrons_eV": -2.717, "VASP_eV": {"Br and Sn at 400 eV": -2.723, "Br and Sn_d at 400 eV": -2.732, "Br_GW and Sn_sv_GW at 900 eV": -2.743}}]}, "run_times": ["a free atom's levels in PySCF, in r²SCAN and then Hartree–Fock, to choose its frozen core, 2 runs (1 atoms): 5 to 9 s each on 16 vCPUs (AMD EPYC).", "all-electron runs of a free atom in PySCF: a search of its configurations in r²SCAN, and then LDA, PBE0, ωB97M-V, Hartree–Fock, MP2 and CCSD(T), 2 runs (1 atoms): 31 to 47 s each on 16 vCPUs (AMD EPYC).", "all-electron runs of the pair at each distance in PySCF: a search of its configurations in r²SCAN, and then LDA, PBE0, ωB97M-V, Hartree–Fock, MP2 and CCSD(T) (2 atoms): 3,725 s on 32 vCPUs (Intel Xeon).", "a search of the pair's configurations, in all-electron Hartree–Fock in PySCF (2 atoms): 542 s on 16 vCPUs (Intel Xeon).", "all-electron r²SCAN single points without spin in PySCF, of the pair and its atoms (2 atoms): 134 s on 16 vCPUs (AMD EPYC)."]}